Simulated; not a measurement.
{"fragment": "SiH2I", "formula": "SiH2I", "covered_by": "Rh*, 32 in the cell, or 20.2 a nm²", "face": "MnP-type RhSi(011)", "about": "Part of a network of reactions for the thermal atomic layer deposition of RhSi on itself. The slab was cut from the crystal at rev-vdW-DF2's lattice (a = 5.570, b = 3.107, c = 6.393 Å), and is 7.0 Å thick, with its lowest 50% of atoms held and Si outermost. In rev-vdW-DF2 it had the lowest surface energy of 38 endings of 9 low-index faces that aren't polar, each in its smallest cell, at chemical potentials midway between those of the film's equilibria with its two neighbouring solids. In rev-vdW-DF2's tests of this slab with Cl, CO and an adatom, a finer k-mesh than the energies' moved an energy of adsorption by up to 0.02 eV (1.2%), and more held layers by 0.05 eV (3.8%), where the percentages are of those energies' mean size. The film is taken to be this form of the crystal, though it may grow in another, or be amorphous.", "method": "Plane-wave PAW DFT in our DFT code. rev-vdW-DF2 made the structures and vibrations, from starts that learned potentials proposed, and r²SCAN+rVV10, optB88-vdW and RPBE are single points on those structures. optB88-vdW is close kin to rev-vdW-DF2, so their agreement shows little. RPBE has no dispersion, so it binds large fragments too weakly, to the slab and to each other. A star marks what is adsorbed. Energies are electronic, with no zero-point energy unless they say so. PET-MAD ran with D3 dispersion. The slab is Rh48Si48, with its lowest 48 atoms held, in a cell of 1.58 nm² by 25 Å, with a dipole correction. Its k-mesh is 2×2 shifted for structures and 2×2 shifted for energies, which are extrapolated from a Gaussian smearing of 0.2 eV. Each energy had a search for lower electronic states. rev-vdW-DF2's also tested for a magnet, and the other methods have spin only where it found one. In a bond or a structure the slab's atoms are marked (s) and the layer's (l), and z is from the slab's highest atom under the layer alone. Atoms count as bonded within 1.22 times the sum of their covalent radii plus 0.1 Å, and hollows of different stacking aren't told apart. Wavenumbers are with the slab held still, so by the reduced mass the stretch of a bond to one of its atoms is too low, by up to about half where that atom is much the lighter. The layer is held still too, so the stretch of a heavy atom's bond to one of its light atoms can be several times too low. The layer serves as the surface. Its atoms stay near their places in the lowest arrangement found in which all touch the slab, and none of the slab's moves by over about 1.8 Å. Each energy is taken against that layer alone. Whatever the equation names is added to the whole layer. Whether such a layer would form, or last at a process's temperature, isn't tested here.", "the_layer_alone_in_rev-vdW-DF2": {"copies_by_their_bonds": {"Rh to 4 Rh and 2 Si": 8, "Rh to 1 Rh and 2 Si": 8, "Rh to 1 Si": 8, "Rh to 1 Rh and 1 Si": 8}, "contacts_of_bonding_length_between_copies": {"Rh–Rh": 96}, "it_rebuilds_the_face": "It moves atoms of the slab by up to about 0.8 Å."}, "known_errors": ["Against 9 binding energies of H, O and small molecules on Ru, Rh and Ir, derived from measurements, the mean absolute error was 0.33 eV (29% of the mean size) in rev-vdW-DF2, 0.49 (43%) in r²SCAN+rVV10, 0.33 (29%) in optB88-vdW and 0.29 (25%) in RPBE. In rev-vdW-DF2, all of them were too strong. RPBE's error is mostly that of NH₃ and two alkanes, which it binds too weakly or not at all. In rev-vdW-DF2, 7 differences between them of over 0.2 eV (0.61 on average) were 25% off, and 100% had the right sign. So rev-vdW-DF2 missed our pass mark (0.2 eV and 25%, with differences under 50% off and 85% right in sign). Trends between faces are barely tested. No measured case had a halogen, a precursor or a large ligand, or was on Mo or a compound.", "That check is of clean faces. Among spectators only two values were checked, water's binding among O on Ru and CO's barrier to burning among O on Rh (with 0.44 of a layer, against the measured 0.5), and the mean absolute error was 0.18 eV (20% of the mean size) in rev-vdW-DF2, 0.33 (37%) in r²SCAN+rVV10, 0.18 (21%) in optB88-vdW and 0.27 (30%) in RPBE. These are too few for a pass.", "A lower arrangement may exist. A fragment that is no step's reactant has seldom had such a start.", "Of 161 random states and tops on covered faces, a search twice as long from another seed found one lower by over 0.1 eV for 29 (18%), by 1.12 eV at most, and only a higher one for 25. It found one for 1 of the 2 that had none.", "In 14 random cases with no spin in the narrower cells, VASP's r²SCAN+rVV10 gave the saddles' heights over their two ends within 0.008 eV of this program's on average (1.0% of their mean size), and 0.04 eV at worst."], "search": "The learned potential PET-MAD relaxed 40 starts. Another learned potential relaxed the lowest again, with more starts. DFT relaxed 3 of the proposed structures.", "reaction": "SiH4(g) + HI(g) → SiH2I* + 1.5 H2(g)", "its_energy_eV": {"covered": {"rev-vdW-DF2": -3.88, "r²SCAN+rVV10": -4.31, "optB88-vdW": -3.74, "RPBE": -2.97, "range": "1.34 eV, 36% of their mean size (0.57 eV without RPBE)", "signs": "agree"}, "clean": {"rev-vdW-DF2": -2.32, "r²SCAN+rVV10": -2.48, "optB88-vdW": -2.23, "RPBE": -1.46}}, "rise_from_the_clean_face_eV": {"rev-vdW-DF2": -1.56, "r²SCAN+rVV10": -1.83, "optB88-vdW": -1.51, "RPBE": -1.51, "range": "0.32 eV, 20% of their mean size (0.32 eV without RPBE)", "signs": "agree"}, "in_rev-vdW-DF2": {"bonded": "Si to 3 Rh; H to 1 Rh (×2); I to 1 Rh", "bonded_on_the_clean_face": "Si to 2 Rh; H to 1 Rh; I to 1 Si", "bonds_to_the_slab_Å": {"Si1–Rh(l)": [2.25, 2.33, 2.39], "H2–Rh(l)": [1.71], "H3–Rh(l)": [1.72], "I4–Rh(l)": [2.66]}, "own_bonds_Å": {"Si1–H2": 1.73, "Si1–H3": 1.7, "Si1–I4": 2.64}, "bader_charge_e": 0.53, "bader_charges_e": {"Si1": 1.55, "H2": -0.37, "H3": -0.4, "I4": -0.25}, "work_function_eV": {"the_layer_alone": 5.11, "with_it": 4.98}, "wavenumbers_cm-1": "29 73 94 207 259 358 373 417 804 885 1491 1536", "structure_Å": "Si1 0.00 0.00 3.44; H2 1.56 0.14 4.18; H3 -0.59 -1.37 4.25; I4 -1.37 1.99 4.52; Rh(l) -0.37 0.18 1.23; Rh(l) 2.15 0.29 2.58; Rh(l) -1.01 -2.04 2.72; Rh(l) -2.60 3.31 2.57"}, "doubts": ["Some of these results are doubtful; see the notes after them."], "notes_on_the_results": {"doubts": ["In rev-vdW-DF2 2 of 3 starts of SiH2I* didn't stay as they were. The lowest of those became 2 H* + I* + Si*, 2.18 eV below the given state, which may be short-lived."]}, "run_times": ["a search for a fragment's layers with the learned potential PET-MAD (132 atoms): 3,037 s on 16 vCPUs (AMD EPYC).", "anneals by molecular dynamics, and relaxations with a learned potential, and not DFT (128 atoms): 124 s on one shared H100.", "relaxations with a learned potential, and not DFT, 2 runs (128 to 132 atoms): 2 to 24 s each on one shared H100.", "rev-vdW-DF2 relaxation of a slab in our DFT code, 8 runs (128 to 132 atoms): 152 to 824 s each on 16 vCPUs (AMD EPYC, Intel Xeon).", "rev-vdW-DF2 single point on a slab in our DFT code, with a search for lower electronic states, 4 runs (128 to 132 atoms): 186 to 699 s each on 16 vCPUs (AMD EPYC, Intel Xeon).", "a search for a fragment's poses with the learned potential PET-MAD (132 atoms): 350 s on 16 vCPUs (AMD EPYC).", "r²SCAN+rVV10 single point on a slab in our DFT code, with a search for lower electronic states, 2 runs (128 to 132 atoms): 221 to 418 s each on 16 vCPUs (AMD EPYC, Intel Xeon).", "optB88-vdW single point on a slab in our DFT code, with a search for lower electronic states, 2 runs (128 to 132 atoms): 65 to 86 s each on 16 vCPUs (AMD EPYC, Intel Xeon).", "RPBE single point on a slab in our DFT code, with a search for lower electronic states, 2 runs (128 to 132 atoms): 39 to 82 s each on 16 vCPUs (AMD EPYC, Intel Xeon).", "rev-vdW-DF2 force constants of an adsorbate by finite differences in our DFT code (132 atoms): 1,949 s on 16 vCPUs (Intel Xeon)."]}